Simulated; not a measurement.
{"fragment": "CH2C(O)CHC(CH)O", "formula": "C5H4O2", "face": "Mo(111)", "about": "Part of a network of reactions for the thermal atomic layer deposition of Mo on itself. The slab was cut from the crystal at rev-vdW-DF2's lattice (a = 3.149 Å), and is 9.7 Å thick, with its lowest 50% of atoms held. In rev-vdW-DF2 its surface energy is 8% above that of the lowest face that was tried, (110). In rev-vdW-DF2's tests of this slab with Cl, CO and an adatom, a finer k-mesh than the energies' moved an energy of adsorption by up to 0.03 eV (1.5%), a wider cell (where the site was the same) by 0.010 eV (0.6%), and more held layers by 0.06 eV (3.7%), where the percentages are of those energies' mean size.", "method": "Plane-wave PAW DFT. rev-vdW-DF2 made the structures and vibrations, from starts that learned potentials proposed, and r²SCAN+rVV10, optB88-vdW and RPBE are single points on those structures. optB88-vdW is close kin to rev-vdW-DF2, so their agreement shows little, and RPBE has no dispersion, so it binds large fragments too weakly. A star marks what is adsorbed. Each fragment is alone in its cell on a clean face, where a film that grows is crowded and rough. Energies are electronic, with no zero-point energy unless they say so. The slab is Mo84, with its lowest 42 atoms held, in a cell of 1.20 nm² by 25 Å, with a dipole correction. Its k-mesh is 2×2 shifted for structures and 3×3 shifted for energies, which are extrapolated from a Gaussian smearing of 0.2 eV. Each energy had a search for lower electronic states. rev-vdW-DF2's also tested for a magnet, and the other methods have spin only where it found one. Free molecules and solids were relaxed in rev-vdW-DF2 too, in cells and meshes of their own, and each method has one cutoff for them and the slab. Atoms count as bonded within 1.22 times the sum of their covalent radii plus 0.1 Å, and hollows of different stacking aren't told apart. Wavenumbers are with the slab held still, so by the reduced mass the stretch of a bond to one of its atoms is too low, by up to about half where that atom is much the lighter.", "search": "The learned potential PET-MAD relaxed 112 starts, which were made by docking it at random sites. It then tried 96 changes to the lowest. Another learned potential relaxed 144 more starts. DFT relaxed 5 of the proposed structures.", "known_errors": ["Against 9 binding energies of H, O and small molecules on Ru, Rh and Ir, derived from measurements, the mean absolute error was 0.33 eV (29% of the mean size) in rev-vdW-DF2, 0.49 (43%) in r²SCAN+rVV10, 0.33 (29%) in optB88-vdW and 0.29 (25%) in RPBE. In rev-vdW-DF2, all of them were too strong. RPBE's error is mostly that of NH₃ and two alkanes, which it binds too weakly or not at all. In rev-vdW-DF2, 7 differences between them of over 0.2 eV (0.61 on average) were 25% off, and 100% had the right sign. So rev-vdW-DF2 missed our pass mark (0.2 eV and 25%, with differences under 50% off and 85% right in sign). Trends between faces are barely tested. No measured case had a halogen, a precursor or a large ligand, or was on Mo or a compound.", "A random 75 early fragments were searched again, about three times as hard and from another seed. In rev-vdW-DF2 that found a state over 0.1 eV lower (3% of a mean formation energy) in 6 of them, by at most 0.8 eV. The larger ones among them had had about 50 to 65 starts on PET-MAD, where later ones have 112."], "first_starts_that_became_something_else_on_PET-MAD": {"cyclo[C(O)CH(C(CH)(O))CH2]*": 3, "CH2C(O)CHC(C)O* + H*": 3, "cyclo[C(O)CH2CHC(O)CH]*": 2, "CH2CCHC(CH)O* + O*": 2, "others": 2}, "formation_energy_eV": {"reaction": "5 CH4(g) + 2 H2O(g) → CH2C(O)CHC(CH)O* + 10 H2(g)", "rev-vdW-DF2": 3.24, "r²SCAN+rVV10": 3.71, "optB88-vdW": 3.15, "RPBE": 5.59, "range": "2.44 eV, 62% of their mean size (0.56 eV without RPBE)", "signs": "agree"}, "in_rev-vdW-DF2": {"bonded": "C to 3 Mo; C to 1 Mo (×3); O to 1 Mo (×2); C to 2 Mo", "bonds_to_the_slab_Å": {"C1–Mo(s)": [2.23, 2.4, 2.48], "C3–Mo(s)": [2.49], "O4–Mo(s)": [2.01], "C5–Mo(s)": [2.24], "C7–Mo(s)": [2.66], "C8–Mo(s)": [2.38, 2.57], "O11–Mo(s)": [2.02]}, "own_bonds_Å": {"C1–C3": 1.45, "C3–O4": 1.33, "C3–C5": 1.48, "C5–C7": 1.45, "C7–C8": 1.47, "C7–O11": 1.33}, "bader_charge_e": -2.1, "bader_charges_e": {"C1": -0.61, "C3": 0.59, "O4": -1.12, "C5": -0.21, "C7": 0.61, "C8": -0.34, "O11": -1.12}, "work_function_eV": {"clean": 4.27, "with_it": 4.38}, "d_band_centre_of_the_bonded_atoms_when_clean_eV": -0.12, "largest_move_of_a_slab_atom_Å": 0.2, "wavenumbers_cm-1": "104 132 178 217 281 306 334 376 407 433 466 548 567 577 630 659 682 691 843 891 906 989 1027 1108 1166 1237 1283 1334 1382 2899 2910 2955 2990", "poses_and_their_eV_above_it_on_the_structures_mesh": [["C to 3 Mo; C to 1 Mo (×3); O to 1 Mo (×2); C to 2 Mo", 0.0], ["C to 2 Mo; C to 1 Mo (×4); O to 1 Mo; O to 2 Mo", 0.17], ["C to 4 Mo; H to 1 Mo; C to 1 Mo (×2); O to 2 Mo; C to 2 Mo (×2); O to 1 Mo", 0.18], ["C to 3 Mo; C to 1 Mo (×2); O to 2 Mo; C to 2 Mo (×2); O to 1 Mo", 0.2], ["C to 3 Mo; C to 1 Mo (×2); O to 2 Mo; C to 2 Mo (×2); O to 1 Mo", 0.28]], "structure_Å": "C1 0.00 0.00 1.30; H2 -0.83 -0.64 1.66; C3 -0.03 1.37 1.79; O4 1.05 2.14 1.76; C5 -1.37 1.92 2.07; H6 -2.07 1.22 2.56; C7 -1.89 3.26 1.85; C8 -3.34 3.50 1.69; H9 -3.95 2.66 2.04; H10 -3.62 4.47 2.14; O11 -1.11 4.34 1.84; Mo(s) 0.58 0.57 -0.77; Mo(s) 1.30 -1.74 0.11; Mo(s) -1.81 0.98 0.08; Mo(s) 2.14 2.52 0.12; Mo(s) -2.83 3.45 -0.63; Mo(s) -5.29 3.96 0.08; Mo(s) -1.05 5.37 0.11"}, "run_times": ["a search for a fragment's poses with the learned potential PET-MAD (95 atoms): 981 s on 16 vCPUs (Intel Xeon).", "relaxations with a learned potential, and not DFT (95 atoms): 32 s on one shared H100.", "rev-vdW-DF2 relaxation of a slab, 6 runs (84 to 95 atoms): 71 to 481 s each on 16 vCPUs (AMD EPYC, Intel Xeon).", "rev-vdW-DF2 single point on a slab, with a search for lower electronic states, 3 runs (84 to 95 atoms): 55 to 1,505 s each on 16 vCPUs (AMD EPYC, Intel Xeon).", "r²SCAN+rVV10 single point on a slab, with a search for lower electronic states, 2 runs (84 to 95 atoms): 183 to 383 s each on 16 vCPUs (AMD EPYC).", "optB88-vdW single point on a slab, with a search for lower electronic states, 2 runs (84 to 95 atoms): 81 to 175 s each on 16 vCPUs (Intel Xeon).", "RPBE single point on a slab, with a search for lower electronic states, 2 runs (84 to 95 atoms): 81 to 168 s each on 16 vCPUs (AMD EPYC, Intel Xeon).", "rev-vdW-DF2 force constants of an adsorbate by finite differences in the DFT code, 2 runs (95 atoms): 855 to 1,489 s each on 16 vCPUs (AMD EPYC, Intel Xeon)."]}